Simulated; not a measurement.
{"formula": "Zn3GaAlSe6", "space_group": "R3", "property": "point defect", "of": {"defect": "Se vacancy", "site": ["Se", "3a", 0, 0, 0.2907]}, "method": {"name": "r²SCAN supercell at one k-point, searched from several starting structures in PBEsol, corrected for its size, and set against HSE06's band edges", "program": "VASP 6.6.1, with our DFT code for the band edges and the permittivity, and pydefect 0.10.1 for the correction", "known_error": "Seven anion vacancies' levels were 0.6 eV from measured ones on average; formation energies were 0.5 eV off for Schottky and Frenkel pairs, nearly all in halides, and a like calculation of neutral oxygen vacancies was 0.8 eV off."}, "notes": ["The remaining notes are on the crystal's structure and ground state.", "The gap in r²SCAN is typically 20 to 30% too narrow, by our tests."], "caution": "Some of these results are doubtful; see the notes after them.", "values": {"host_band_gap_eV": 2.58, "stable_charges": [2, 0, -2], "further_charges_may_be_stable": true, "transition_levels": [{"charges": "+2/0", "above_valence_band_eV": 1.24, "below_conduction_band_eV": 1.34}, {"charges": "0/-2", "above_valence_band_eV": 2.14, "below_conduction_band_eV": 0.44}], "formation_energy_with_fermi_level_at_valence_band_top_eV": {"+2": -0.01, "+1": 1.65, "0": 2.48, "-1": 4.8, "-2": 6.76, "-3": 10.03}, "formation_energy_with_fermi_level_in_mid_gap_eV": 2.48, "growth_for_these_energies": {"favours_the_defect": "most", "chemical_potentials_from_elements_at_0_K_eV": {"Se": -0.93}, "in_equilibrium_with": ["the phases into which the crystal would decompose, in its place", "solid ZnSe from the Materials Project", "solid ZnGa₂Se₄ from the Materials Project", "solid GaSe from the Materials Project"]}, "opposite_growth": {"chemical_potentials_from_elements_at_0_K_eV": {"Se": 0.0}, "in_equilibrium_with": ["the phases into which the crystal would decompose, in its place", "elemental Se"], "adds_to_formation_energy_eV": 0.93}, "capture_of_a_carrier": {"charge_before": 1, "captures": "hole", "zero_phonon_line_eV": 1.66, "relaxation_energy_eV": 1.66, "mean_phonon_energy_meV": 14, "huang_rhys_factor": 119.0, "classical_barrier_to_nonradiative_capture_eV": 0.0, "emission_peak_if_radiative_eV": null, "emission_width_at_300_K_eV": null}}, "structure": {"cell": {"a": 6.867, "c": 19.354}, "sites": [["Zn", "9b", 0.0057, 0.3154, 0], ["Ga", "3a", 0, 0, 0.1647], ["Al", "3a", 0, 0, 0.5006], ["Se", "3a", 0, 0, 0.2907], ["Se", "3a", 0, 0, 0.6261], ["Se", "3a", 0, 0, 0.9478], ["Se", "9b", 0.0005, 0.3363, 0.127]], "relaxed_in": "r²SCAN", "starting_structure": "a calculated one, made by putting other elements into a structure from the Materials Project or the Crystallography Open Database and relaxing it with the learned potential PET-OMat"}, "ground_state": {"method": "r²SCAN", "program": "our DFT code", "energy_above_hull_meV_per_atom": 22, "magnetic_order": "none"}, "notes_on_the_results": {"notes": ["Charges from +2 to −4 were calculated, in a supercell of 55 atoms whose images lie 10.2 Å apart. There, at one mean-value k-point, away from Γ, VASP relaxed 21 defect structures with PBEsol, and then, with r²SCAN, the best at each charge that the defect held. A relaxation stops, often at its first step in the second functional, once it is predicted to gain under 4 meV more in the first or 8 meV in the second, and that gain is counted. One that runs out of steps may have up to 50 meV left. The size correction (after Kumagai and Oba) uses a static permittivity of 9.0 to 9.7 by axis. Of three sites it is on the one that is lowest at a charge of +2, by 0.23 and 0.70 eV in PBEsol. Its other charges were started only there, and on another site its levels may differ. Of the four sites that Se has, only three were calculated.", "Aligned by the mean electrostatic potential, HSE06's valence-band top lies 0.32 eV below r²SCAN's, and its conduction-band bottom 0.18 eV above r²SCAN's, whose gap is 2.09 eV with the supercell's settings. Unless it is said below, a deep level stays put while those edges move, so its depth changes by that edge's shift.", "The level (+2/0) takes more than one electron at once (negative U), and there the charge +1 lies 0.42 eV higher. The level (0/−2) takes more than one electron at once (negative U), and there the charge −1 lies 0.18 eV higher.", "At a charge of +2, one Ga atom nearby moves 1.2 Å away from the site, and then has 4 Se at 2.42 to 2.52 Å. At a charge of 0, its nearest Ga (at first 2.44 Å away) moves about 0.6 Å inwards, and its 3 nearest Zn (at first 2.48 Å away) move by up to 0.5 Å outwards and 0.5 Å inwards. At a charge of −2, one Zn atom nearby moves 1.0 Å, and then has 1 Zn at 2.45 Å and 2 Se at 2.46 to 2.54 Å, while 2 other Zn atoms move 0.6 to 0.9 Å towards the site.", "These energies put the crystal 22 meV per atom above its competing phases of other formulas, which is within the functional's error, so it is taken as level with them, which narrows the chemical potentials' range or fixes them.", "At a charge of +1 the defect can capture a hole from the valence-band top, which frees 1.66 eV. The atoms then move, by 13.1 amu^½ Å in mass-weighted distance, and give 1.66 eV to phonons, so the emission peaks at 0.00 eV. Of that relaxation, 0.21 eV is the correction for the cell's size, mostly for the ions' polarisation beyond it. The motion and its forces are only those within the cell. By the forces that set off that motion, the phonons' mean energy is 14 meV, and so the Huang–Rhys factor is 119. That makes the band 0.36 eV wide at half its height in the cold, and 0.70 eV at 300 K. The two states' parabolas cross 0.00 eV up, which is the classical barrier to capture without light. Any error in HSE06's gap passes into these energies. This capture is at the level (+2/+1), 1.66 eV above the valence-band top and 0.92 eV below the conduction-band bottom. That isn't among the levels above, since the state at a charge of +1 misses being stable by 0.42 eV where it comes nearest. In that state, with one unpaired electron and 49% of the atoms' spin on one Ga, its nearest Ga (at first 2.44 Å away) moves about 0.15 Å inwards, and its 3 nearest Zn (at first 2.48 Å away) move about 0.45 Å outwards. Stiff modes rule the phonons' mean energy, so the Huang–Rhys factor is a lower bound. By these energies so much of what the capture frees goes to phonons that it would hardly give light, so its peak and width are only for information. In our tests in GaN, this method's emission peaks were 0.15 to 0.9 eV too low.", "A separate search, for the crystal's doping limits, found this defect lower, with a formation energy at the valence-band top of 4.25 eV at a charge of −1 and 6.22 eV at −2, though perhaps on another site. So a stable charge or a level may be missing or wrong here.", "With the Fermi level at the valence-band top, the formation energy is 13.34 eV at a charge of −4. By these runs that charge is never stable, and in a larger cell the defect may not keep it.", "With the Fermi level less than 0.01 eV above the valence-band top its energy is below zero, so it would form until it had pushed the Fermi level back.", "The size correction reaches 2.0 eV, so the energy at a charge of −3 is less sure. Only the nearest neighbours are listed, so longer bonds may be left out. HSE06 often makes so wide a gap too narrow, by a few tenths of an eV or, in the widest, by over 2 eV, so levels may lie further from one edge or both than is given, and one just inside the true gap may be missed. The edges' error also passes into the formation energies of charged states, and of those with a shallow or localised carrier."]}, "run_times": {"this_property": ["Our DFT code, r²SCAN single point (11 atoms, 50 k-points): 6 s on 4 vCPUs (AMD EPYC).", "Our DFT code, HSE06 single point with band energies (11 atoms, 50 k-points, bands at 2 k-points): 2.1 min on 16 vCPUs (Intel Xeon).", "Our DFT code, r²SCAN single point with band energies (11 atoms, 81 k-points, bands at 4 k-points): 8 s on 4 vCPUs (AMD EPYC).", "Our DFT code, r²SCAN DFPT Γ-point phonons, permittivity and Born charges with their ground state (11 atoms, 4×4×4 k-mesh, further k-points of its own for the field's response): 84 s on 16 vCPUs (AMD EPYC).", "pydefect, finite-size charge corrections, 26 runs: 2 to 3 s each on 4 vCPUs (AMD EPYC), summing to 61 s.", "Its runs, timed or not, include those on the perfect crystal, and any on an element, but not those behind its hull of competing phases."]}}